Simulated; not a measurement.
{"guest": "P", "face": "Cu(110)", "about": "P in place of Cu, from the face inwards. That bears on whether it gathers at the face of a growing film of Cu, or is buried in it.", "method": "Plane-wave PAW DFT in VASP 6.6.1, with its usual datasets at 450 eV. rev-vdW-DF2 made the structures, from the proposals of the learned potential PET-MAD. RPBE, BEEF-vdW and r²SCAN+rVV10 are single points on those, with all lengths scaled to each one's own lattice. The face is an ideal one, in a small cell with no other defect, and energies are electronic unless they say otherwise. The slab is Cu54, 10.1 Å thick with its lowest 18 atoms held, in a cell of 0.55 nm² by 23.7 Å. Its k-mesh is 3×3 for structures and 7×7 for energies, which are extrapolated from a Gaussian smearing of 0.2 eV, and have a dipole correction. The slab's runs have no spin, and each state was tested for a magnet from one start in rev-vdW-DF2. Against rev-vdW-DF2's, lengths are +2.0% in RPBE, +1.6% in BEEF-vdW, -1.0% in r²SCAN+rVV10. The guest is counted from PH3 less 3/2 H2, in the gas, and the atom that it replaces from solid Cu.", "search": "One Cu atom was replaced in each of 4 of its planes. At each site, PET-MAD relaxed 32 starts up to 1.5 Å off the site, and DFT the lowest one or two that stayed within 2.4 Å of it and left the other atoms on theirs. Any structure in which whole planes of the film had slid was set aside, even if lower, since these values are for the unfaulted film. The guest may be lower between the atoms, on top of the face, or where a neighbour has filled the site, none of which is sought here, and nor is any barrier.", "known_errors": ["Our check against measurements, mostly quoted ones, had only lone atoms in pure metals, with no halogen and only two on a lattice site. It added the interstitials' zero-point energies. For the deepest H's energy against the enthalpy of solution in the bulk, in 14 cases (H), rev-vdW-DF2 was off by a mean 0.11 eV (24% of their mean size), and by 21% in the changes between them, which met our mark. The first figure is 42% in RPBE, 52% in BEEF-vdW and 23% in r²SCAN+rVV10. For the face's state against the deepest, beside the enthalpy of segregation, in 15 cases (C, S, Si and H), rev-vdW-DF2 was off by a mean 0.29 eV (23% of their mean size), and by 56% in the changes between them, which missed our mark. The first figure is 25% in RPBE, 25% in BEEF-vdW and 30% in r²SCAN+rVV10. Those on a lattice site were off by 0.70 eV (50%) and 0.75 eV (79%), against measurements that we had marked beforehand as weak.", "In random samples, the differences between a case's states and tops moved by a mean 0.01 eV (1% of their mean size) and at most 0.10 eV, in 174 cases, with two more k-points each way in rev-vdW-DF2. Lone atoms' formation energies then moved by a mean 0.01 eV (1% of their mean size) and at most 0.14 eV, in 171 cases. The Bader charges' grid wasn't tested.", "Our DFT code, a second code with its own datasets, differed on the energies between states and tops by a mean 0.02 eV (1% of their mean size) and at most 0.14 eV, in 122 cases, and in r²SCAN+rVV10 by a mean 0.02 eV (1% of their mean size) and at most 0.15 eV, in 122 cases. It didn't repeat the formation energies.", "On lattice sites, a larger slab moved those differences in rev-vdW-DF2 by a mean 0.11 eV (13% of their mean size) and at most 0.53 eV, in 18 cases, and the formation energies by a mean 0.09 eV (5% of their mean size) and at most 0.59 eV, in 20 cases.", "Between the atoms, a larger slab moved those differences in rev-vdW-DF2 by a mean 0.08 eV (4% of their mean size) and at most 0.37 eV, in 9 cases, and the formation energies by a mean 0.05 eV (4% of their mean size) and at most 0.20 eV, in 9 cases.", "With three times the starts, on the same potential, 1 of 119 states and 1 of 15 tops were new or over 0.05 eV lower."], "sites": [{"site_under_the_outermost_atoms_Å": 0.0, "the_guest_lies": "in the site", "formation_energy_eV": {"rev-vdW-DF2": -1.19, "RPBE": -0.66, "BEEF-vdW": -0.9, "r²SCAN+rVV10": -1.29, "range": "0.63 eV, 62% of their mean size", "signs": "agree"}, "energy_over_that_at_3.7_Å_eV": {"rev-vdW-DF2": -1.07, "RPBE": -1.04, "BEEF-vdW": -0.99, "r²SCAN+rVV10": -1.29, "range": "0.30 eV, 27% of their mean size", "signs": "agree"}, "in_rev-vdW-DF2": {"move_off_the_site_Å": 0.05, "height_over_the_clean_face's_outermost_atoms_Å": -0.05, "nearest_neighbours_Å": {"Cu": [2.42, 2.45, 2.45, 2.45, 2.45, 2.51, 2.51]}, "bader_charge_e": -0.43, "largest_move_of_a_film_atom_Å": 0.06, "it_and_its_neighbours_Å": "P 0.00 0.00 -0.05; Cu 0.00 0.00 -2.47; Cu 1.27 1.79 -1.13; Cu -1.27 -1.79 -1.13; Cu -2.11 0.58 -1.14; Cu 2.11 -0.58 -1.14; Cu 0.85 -2.36 0.05; Cu -0.85 2.37 0.05"}}, {"site_under_the_outermost_atoms_Å": 1.2, "the_guest_lies": "beside or over the vacancy, rather than in it", "formation_energy_eV": {"rev-vdW-DF2": -0.53, "RPBE": -0.12, "BEEF-vdW": -0.29, "r²SCAN+rVV10": -0.6, "range": "0.48 eV, 125% of their mean size", "signs": "agree"}, "energy_over_that_at_3.7_Å_eV": {"rev-vdW-DF2": -0.41, "RPBE": -0.49, "BEEF-vdW": -0.38, "r²SCAN+rVV10": -0.6, "range": "0.22 eV, 47% of their mean size", "signs": "agree"}, "in_rev-vdW-DF2": {"move_off_the_site_Å": 2.0, "height_over_the_clean_face's_outermost_atoms_Å": 0.84, "nearest_neighbours_Å": {"Cu": [2.27, 2.27, 2.27, 2.28]}, "bader_charge_e": -0.33, "largest_move_of_a_film_atom_Å": 0.12, "it_and_its_neighbours_Å": "P 0.00 0.00 0.84; Cu -2.02 0.61 0.00; Cu 2.01 -0.63 0.00; Cu 1.19 1.75 0.00; Cu -1.18 -1.76 0.00"}}, {"site_under_the_outermost_atoms_Å": 2.5, "the_guest_lies": "in the site", "formation_energy_eV": {"rev-vdW-DF2": -0.1, "RPBE": 0.4, "BEEF-vdW": 0.12, "r²SCAN+rVV10": 0.01, "range": "0.50 eV, 317% of their mean size", "signs": "differ"}, "energy_over_that_at_3.7_Å_eV": {"rev-vdW-DF2": 0.02, "RPBE": 0.03, "BEEF-vdW": 0.03, "r²SCAN+rVV10": 0.02, "range": "0.01 eV, of values near zero", "signs": "too near zero to tell"}, "in_rev-vdW-DF2": {"move_off_the_site_Å": 0.07, "height_over_the_clean_face's_outermost_atoms_Å": -2.54, "nearest_neighbours_Å": {"Cu": [2.48, 2.5, 2.5, 2.51, 2.51, 2.53, 2.55, 2.55, 2.62, 2.62, 2.63, 2.63]}, "bader_charge_e": -0.42, "largest_move_of_a_film_atom_Å": 0.06, "it_and_its_neighbours_Å": "P 0.00 0.00 -2.54; Cu 0.00 0.00 -5.03; Cu 2.12 -0.60 -3.73; Cu -2.12 0.60 -3.73; Cu 1.28 1.81 -3.72; Cu -1.28 -1.81 -3.72; Cu 0.00 0.00 -0.02; Cu -0.85 2.41 -2.45; Cu 0.84 -2.41 -2.45; Cu 2.12 -0.61 -1.13; Cu -2.12 0.61 -1.13; Cu -1.28 -1.81 -1.13; Cu 1.28 1.81 -1.13"}}, {"site_under_the_outermost_atoms_Å": 3.7, "the_guest_lies": "in the site", "formation_energy_eV": {"rev-vdW-DF2": -0.12, "RPBE": 0.37, "BEEF-vdW": 0.09, "r²SCAN+rVV10": 0.0, "range": "0.49 eV, 338% of their mean size", "signs": "differ"}, "in_rev-vdW-DF2": {"move_off_the_site_Å": 0.0, "height_over_the_clean_face's_outermost_atoms_Å": -3.74, "nearest_neighbours_Å": {"Cu": [2.52, 2.52, 2.53, 2.53, 2.55, 2.55, 2.56, 2.56, 2.56, 2.56, 2.56, 2.65]}, "bader_charge_e": -0.43, "largest_move_of_a_film_atom_Å": 0.07, "it_and_its_neighbours_Å": "P 0.00 0.00 -3.74; Cu -2.10 0.61 -2.48; Cu 2.10 -0.61 -2.48; Cu 1.26 1.79 -2.48; Cu -1.26 -1.79 -2.48; Cu 2.12 -0.60 -5.02; Cu -2.12 0.60 -5.02; Cu -0.85 2.41 -3.74; Cu 0.85 -2.41 -3.74; Cu -1.28 -1.81 -5.03; Cu 1.28 1.81 -5.03; Cu 0.00 0.00 -6.30; Cu 0.00 0.00 -1.09"}}], "run_times": ["rev-vdW-DF2 single points on a crystal at several volumes in VASP (1 atoms): 406 s on 16 vCPUs (AMD EPYC).", "RPBE single points on a crystal at several volumes in VASP (1 atoms): 24 s on 16 vCPUs (AMD EPYC).", "BEEF-vdW single points on a crystal at several volumes in VASP (1 atoms): 333 s on 16 vCPUs (AMD EPYC).", "r²SCAN+rVV10 single points on a crystal at several volumes in VASP (1 atoms): 81 s on 16 vCPUs (AMD EPYC).", "a search with the learned potential PET-MAD, 5 runs (54 atoms): 49 to 106 s each on 16 vCPUs (AMD EPYC).", "rev-vdW-DF2 relaxation of a slab in VASP, with the learned potential PET-MAD choosing the steps, 7 runs (54 atoms): 379 to 1,669 s each on 16 vCPUs (AMD EPYC, Intel Xeon).", "rev-vdW-DF2 single point on a slab in VASP, with Bader's charges by critic2, 5 runs (54 atoms): 972 to 1,273 s each on 16 vCPUs (AMD EPYC, Intel Xeon).", "RPBE, BEEF-vdW and r²SCAN+rVV10 single points on a slab in VASP, 5 runs (54 atoms): 4,785 to 6,771 s each on 16 vCPUs (AMD EPYC, Intel Xeon).", "rev-vdW-DF2 test for spin in VASP, 5 runs (54 atoms): 825 to 4,537 s each on 16 vCPUs (AMD EPYC, Intel Xeon).", "rev-vdW-DF2 relaxation of a molecule, and its single points in four functionals, in VASP, 2 runs (2 to 4 atoms): 132 to 197 s each on 16 vCPUs (AMD EPYC)."]}